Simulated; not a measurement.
{"formula": "Ni2ZrSn", "space_group": "Fm-3m", "property": "electron–phonon coupling and superconductivity", "method": {"name": "Harmonic phonons and their coupling to the electrons by linear response in r²SCAN, without spin–orbit coupling, and then the isotropic Eliashberg equations, with an assumed μ* of 0.13, the conventional value (arXiv:cond-mat/9604124), which we take at the phonons' root mean square energy", "program": "dft", "known_error": "In our tests on 39 superconductors it gave 0.3 to 5.5 times the measured transition temperature, and typically 1.3 times, on 20 its λ was typically 1.5 times the value inferred from experiment, and a few metals that hardly superconduct, or don't, got transitions of up to 12 K."}, "notes": ["The mesh of phonons stands for a supercell 13 Å wide. The electrons' smearing of 0.4 eV, with which the phonons were calculated, can hide a weak charge-density wave. For the sums over the Fermi surface, the phonons and their coupling were interpolated onto a much denser mesh.", "In our test, V and two compounds of Ni got three to five times their measured transitions, and other crystals that are rich in V, Cr or Ni may too.", "Our own script gets the gap at 0 K, which is Δ and not 2Δ, from the isotropic transition by Mitrović's fit, the coherence length from that gap, and the penetration depth from λ and the plasma energy, as means over directions for a crystal without defects.", "The remaining notes are on the crystal's structure and ground state.", "A real form can lie above another if it is made at high pressure or temperature. DFT can also misrank two forms, as r²SCAN puts rutile above anatase, and hcp Co above bcc."], "structure": {"cell": {"a": 6.264}, "sites": [["Ni", "8c", 0.25, 0.25, 0.25], ["Zr", "4a", 0, 0, 0], ["Sn", "4b", 0.5, 0.5, 0.5]], "relaxed_in": "r²SCAN", "starting_structure": "a measured one from the Crystallography Open Database"}, "values": {"electron_phonon_coupling_lambda": 0.75, "lambda_by_the_element_that_moves": {"Ni": 0.54, "Zr": 0.08, "Sn": 0.13}, "three_lowest_branches_share_of_lambda_percent": 72, "most_strongly_coupled_share_of_the_zone_that_gives_half_of_lambda_percent": 37, "superconducting_temperature_K": 2.8, "superconducting_temperature_at_other_mu_star_K": {"0.10": 3.7, "0.16": 2.1}, "superconducting_temperature_anisotropic_K": 2.9, "superconducting_temperature_by_mcmillans_formula_K": 3.1, "superconducting_temperature_by_allen_and_dynes_formula_K": 3.2, "superconducting_gap_meV": 0.45, "gap_spread_percent": 52, "london_penetration_depth_nm": 65, "coherence_length_nm": 120, "sommerfeld_coefficient_with_phonon_enhancement_mJ_per_K2_per_mol_of_formula_units": 8.1, "states_of_both_spins_at_fermi_level_per_eV_per_atom": 0.49, "plasma_energy_eV": 4.0, "root_mean_square_fermi_speed_1e6_m_per_s": 0.44, "coupling_weighted_logarithmic_mean_phonon_energy_meV": 8.3, "coupling_weighted_root_mean_square_phonon_energy_meV": 11, "lambda_times_mean_square_phonon_energy_meV2": 87, "phonon_energy_below_which_half_of_lambda_lies_meV": 7.8, "highest_phonon_energy_meV": 27}, "measured": ["Measured: Sommerfeld coefficient 2.09 mJ/(K²·mol of atoms) (Heusler)."], "ground_state": {"method": "r²SCAN", "program": "dft", "energy_above_hull_meV_per_atom": 76, "magnetic_order": "none"}, "notes_on_the_results": {"notes": ["The anisotropic transition temperature is from equations that let the gap vary over the Fermi surface, and follow the density of states away from the Fermi level. At a quarter of that temperature, the middle 90% of the states at the Fermi level have gaps of 0.29 to 0.52 meV, a spread of 52% of their mean.", "With an eighth of the points on the mesh for the Fermi surface, λ comes out within 1%, and the transition within 0.1 K. The full mesh's density of states is within 3% of the converged one. The phonons' own mesh wasn't refined. The phonons were calculated directly at none of the wavevectors that would double the primitive cell, so an instability there could be missed.", "The remaining notes are on the crystal's structure and ground state.", "Another structure of this formula, one from Alexandria in space group P6_3/mmc, lies 31 meV per atom below the crystal."]}, "run_times": {"this_property": ["r²SCAN single point (4 atoms, 5×5×5 k-mesh): 3 s on 4 vCPUs (Intel Xeon).", "r²SCAN relaxation, 2 runs (4 atoms, 2 steps): 4 s (9×9×9 k-mesh) and 10 s (15×15×15 k-mesh) on 4 vCPUs (Intel Xeon).", "r²SCAN DFPT electron–phonon coupling with its ground state, Boltzmann resistivity and Eliashberg equations (4 atoms, 9×9×9 k-mesh, 3×3×3 q-mesh, 22×22×22 fine k- and q-mesh): 10 min on 16 vCPUs (Intel Xeon).", "Together these used 2.8 vCPU-hours."]}}